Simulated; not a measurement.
{"subject": "Segregation of O as an interstitial to the coincidence interface of Pnma NiSi(010) with Ta-terminated WC-type TaN(0001)", "series": ["Guests as interstitials at the coincidence interface of Pnma NiSi(010) with Ta-terminated WC-type TaN(0001), in which the guest changes", "O as an interstitial at the interfaces of NiSi (MnP type), in which the other material or the faces that meet changes"], "method": "Plane-wave PAW r²SCAN, at a cutoff of 540 eV, with no spin–orbit coupling, zero-point energy or entropy. The periodic cell has 277 sites and one guest for every 1.42 nm² of the interface, 7.6 Å from its images. Its size is fixed, and its second interface, whose atoms are held, is 12.4 Å away across the NiSi. The learned potential PET-MAD proposed forms at the interface from 66 starts. r²SCAN relaxed 6 of those forms, mostly the likeliest to be lowest. The perfect crystal, in a cell of 96 sites, was searched likewise. Throughout, the perfect crystal included, the guest is an added atom. It may prefer another sort of site, which isn't compared here. A guest beside a vacancy wasn't tried, and a large one may lie lower there. Nor was it tried on the sites of the TaN or inside that, where it may lie lower. Relaxations ran to 0.015 eV/Å, looser than the program's default, on 3 k-points with a Gaussian smearing of 0.25 eV. Each energy is a single point on 19 k-points, at a smearing of 0.15 eV, with a search for lower electronic states, extrapolated to no smearing. In those the program solves a few k-points and interpolates to the rest, which isn't its default, and the search's trials take a coarser mesh. The other cells' meshes are about as dense. The other methods are such single points on r²SCAN's lowest structures, scaled to their own volume of NiSi: PBEsol (510 eV, lengths × 0.9978) and RPBE (510 eV, lengths × 1.0162). Neighbours are an element's atoms up to 1.25 times as far as its nearest. A segregation energy is a form's energy less that of the guest's lowest form in the perfect crystal, so a negative one means that the interface binds it. Whether the guest would dissolve or precipitate isn't tested.", "known_errors": "In our tests on 6 cases at interfaces, twice the area moved the lowest segregation energy by 0.04 eV on average (8% of the mean size, and at most 0.11 eV), and the change in the work of separation by 0.07 eV on average (8% of the mean size, and at most 0.18 eV). Harder searches on other potentials found a form over 0.05 eV lower, in the bulk or at the interface, in none of 20 random cases, and on the faces in 4 of 20. None of those tests had a compound wire or SiO2. An added guest in a conducting compound has many forms. ", "lab_check": "Too few measurements could be compared to pass or fail our segregation energies at interfaces. Against the only one, a loosely measured enthalpy at Al's interface with Al₂O₃, r²SCAN bound the guest too weakly, by 57% of the measured size.", "clean_interface": {"method": "r²SCAN", "surface_cells_of_wire_and_partner": [5, 19], "angle_between_their_shortest_lattice_vectors_deg": 7.4, "wire_strain_percent": 0, "partner_principal_strains_percent": [3.5, -3.0], "wire_thickness_A": 12.4, "partner_thickness_A": 10.9, "wire_atoms_in_a_full_layer": 20, "wire_atoms_added_at_the_interface": 4, "wires_outer_layers": [{"atoms": 24, "spacing_from_the_partners_first_layer_A": 2.2}], "pairs_across_the_interface": {"Ni-N": {"shortest_A": 3.49}, "Ni-Ta": {"shortest_A": 2.49, "within_3.53_A": {"pairs_per_nm2": 27.4, "mean_A": 2.88}}, "Si-N": {"shortest_A": 3.63}, "Si-Ta": {"shortest_A": 2.53, "within_3.37_A": {"pairs_per_nm2": 25.3, "mean_A": 2.79}}}, "work_of_separation_J_m2": 4.55, "parted_face": "The faces keep the interface's own arrangement or number of atoms, so they aren't both perfect.", "work_of_adhesion_against_a_perfect_face_J_m2": 4.51, "work_of_parting_one_layer_within_the_wire_J_m2": 3.08, "found_by": "learned potentials' searches over translations and the number of the wire's formula units, with the lowest forms relaxed in r²SCAN. The orientation and termination were chosen, and the interface was kept sharp.", "antisites": "The clean interface already has Si near a site of the crystal's Ni (1.1 Å from the plane). Sites here are named by their atoms in the clean cell. So a guest or vacancy in such an atom's place is really on the other sublattice, and its binding includes that antisite's removal, while the other element in its place restores the crystal's order."}, "in_the_perfect_crystal": [{"form": "near a site of Ni, whose atom it has pushed into a hole", "r²SCAN": {"site_without_the_guest": {"neighbours": "6 Si at a mean 2.34 Å and 4 Ni at a mean 2.67 Å", "Voronoi_volume_A3": 11.5}, "guest_off_that_site_A": 1.17, "guest_to_neighbours_A": {"Si": [1.73, 1.8, 1.8]}, "guest_Voronoi_volume_A3": 10.6, "largest_move_of_the_host_but_for_the_pushed_atom_A": 0.34, "guest_Bader_charge_e": -1.77}}, {"form": "interstitial", "r²SCAN": {"nearest_site_of_the_clean_cell_A": 1.24, "guest_to_neighbours_A": {"Si": [1.64], "Ni": [1.94, 2.02, 2.02]}, "guest_Voronoi_volume_A3": 9.5, "largest_move_of_the_host_A": 0.41, "guest_Bader_charge_e": -1.48, "above_the_lowest_eV": 0.08}}], "at_the_interface": [{"form": "interstitial, on the plane", "such_places_per_nm2": 0.7, "r²SCAN": {"nearest_site_of_the_clean_cell_A": 1.14, "guest_to_neighbours_A": {"Si": [1.7], "Ta": [2.04, 2.1, 2.11]}, "guest_Voronoi_volume_A3": 10.8, "largest_move_of_the_host_A": 0.58, "guest_Bader_charge_e": -1.53, "segregation_energy_eV": -3.15}}, {"form": "interstitial, on the plane", "such_places_per_nm2": 0.7, "r²SCAN": {"nearest_site_of_the_clean_cell_A": 1.64, "guest_to_neighbours_A": {"Ni": [1.93], "Ta": [2.01, 2.04, 2.06], "N": [2.58]}, "guest_Voronoi_volume_A3": 10.9, "largest_move_of_the_host_A": 1.04, "guest_Bader_charge_e": -1.26, "segregation_energy_eV": -2.82}}, {"form": "interstitial, on the plane", "such_places_per_nm2": 0.7, "r²SCAN": {"nearest_site_of_the_clean_cell_A": 1.17, "guest_to_neighbours_A": {"Si": [1.72], "Ta": [2.06, 2.08, 2.09]}, "guest_Voronoi_volume_A3": 10.5, "largest_move_of_the_host_A": 0.57, "guest_Bader_charge_e": -1.51, "segregation_energy_eV": -2.6}}, {"form": "interstitial, 0.4 Å from the plane, towards the TaN", "such_places_per_nm2": 0.7, "r²SCAN": {"nearest_site_of_the_clean_cell_A": 1.79, "guest_to_neighbours_A": {"Ta": [1.95, 1.96, 1.98], "Si": [2.64, 2.81]}, "guest_Voronoi_volume_A3": 11.5, "largest_move_of_the_host_A": 0.27, "guest_Bader_charge_e": -1.3, "segregation_energy_eV": -2.28}}, {"form": "interstitial, on the plane", "such_places_per_nm2": 0.7, "r²SCAN": {"nearest_site_of_the_clean_cell_A": 1.26, "guest_to_neighbours_A": {"Si": [1.72], "Ta": [2.02, 2.1, 2.15]}, "guest_Voronoi_volume_A3": 10.5, "largest_move_of_the_host_A": 0.71, "guest_Bader_charge_e": -1.52, "segregation_energy_eV": -2.2}}, {"form": "interstitial, on the plane", "such_places_per_nm2": 0.7, "r²SCAN": {"nearest_site_of_the_clean_cell_A": 1.41, "guest_to_neighbours_A": {"Ni": [1.91], "Ta": [2.01, 2.03, 2.11], "Si": [2.28], "N": [2.59]}, "guest_Voronoi_volume_A3": 9.8, "largest_move_of_the_host_A": 0.64, "guest_Bader_charge_e": -1.29, "segregation_energy_eV": -1.99}}], "lowest_form": {"segregation_energy_eV": {"r²SCAN": -3.15, "PBEsol": -3.05, "RPBE": -2.9}, "agreement": "The methods agree on the sign. In r²SCAN, PBEsol and RPBE the interface binds the guest. They span 0.25 eV, or 8% of the largest."}, "cohesion": {"method": "The cell is parted between its two materials by 13 Å of vacuum, with a dipole correction, and relaxed. The change in the work of separation is the guest's energy on the faces less that in its lowest form at the interface (Rice and Wang's measure), so a positive one strengthens it and a negative one embrittles it. This is ideal brittle parting, with no plasticity, and it matters only as far as the guest gathers there. r²SCAN relaxed 3 of the potential's forms on the faces. The two materials stay joined at the cell's second interface.", "lab_check": "This sort missed its lab check, of the sign of a guest's effect on adhesion. With the guest in the lowest form that counted on either face, r²SCAN (in some cases r²SCAN+rVV10) had the right sign in 12 of 13 cases where it lowers a measured adhesion, and in 6 of 11 where it raises one (3 of 11 before we found values on oxides' faces unsound, and stopped counting them). With the guest kept on the wire's face those were 9 of 13 and 9 of 11. Most of the measurements are loose, and a bare face can be far more reactive than a real one.", "doubts": ["Some of these results are doubtful; see the notes after them."], "with_the_guest_on_the_face_of_the_wire": {"form": "added, 0.6 Å beyond the outermost plane of the face of NiSi", "r²SCAN": {"guest_to_neighbours_A": {"Si": [1.69, 1.69]}, "largest_move_of_the_host_A": 0.24, "guest_Bader_charge_e": -1.66, "change_in_work_function_eV": 0.05, "segregation_energy_eV": -3.99}, "change_in_work_of_separation_eV_per_guest": {"r²SCAN": -0.84, "PBEsol": -0.78, "RPBE": -0.88}, "at_this_coverage": {"r²SCAN": {"J_m2": -0.09, "percent_of_the_clean_work": -2.1}}, "agreement": "The methods agree on the sign. In r²SCAN, PBEsol and RPBE it lowers the work of this parting, which isn't the easiest. They span 0.10 eV, or 11% of the largest."}, "with_the_guest_on_the_face_of_the_other_material": {"form": "added, 1.2 Å beyond the outermost plane of the face of TaN", "r²SCAN": {"guest_to_neighbours_A": {"Ta": [2.03, 2.07, 2.07], "N": [2.65]}, "largest_move_of_the_host_A": 0.05, "guest_Bader_charge_e": -1.24, "change_in_work_function_eV": -0.02, "segregation_energy_eV": -5.62}, "change_in_work_of_separation_eV_per_guest": {"r²SCAN": -2.47, "PBEsol": -2.43, "RPBE": -2.46}, "at_this_coverage": {"r²SCAN": {"J_m2": -0.28, "percent_of_the_clean_work": -6.1}}, "agreement": "The methods agree on the sign. In r²SCAN, PBEsol and RPBE it lowers the work of separation of the interface. They span 0.04 eV, or 2% of the largest."}, "notes_on_the_results": {"doubts": ["In r²SCAN, on the faces, the cell without the guest is magnetic, which may be an artefact.", "The clean NiSi parts more easily within itself, so this isn't where the joint would break, and its own atoms may also gain by staying on the other face."]}}, "structure": {"about": "The lowest form at the interface, relaxed in r²SCAN, in Å, from the guest outwards. The interface is normal to z.", "cell": [[5.11, 5.57, 0.0], [-15.33, 11.14, 0.0], [-0.8, 1.39, 23.283]], "atoms": "O 0.00 0.00 0.00; Si -0.15 -0.50 -1.62; Ta -0.26 1.66 1.15; Ta -1.36 -1.03 1.23; Ta 1.64 -0.75 1.10; N 0.03 -0.06 2.62; Si 2.42 0.61 -1.12; Ni -2.78 -0.40 -0.97; Si -1.58 -2.44 -0.98; Ni 0.67 -2.59 -1.53; Si -2.24 1.89 -1.14; Ni 1.32 2.76 -1.15; Ni 1.01 0.88 -3.03; Ni -1.56 0.41 -3.01; Ta 2.70 1.90 1.17; Ta 0.56 -3.41 1.09; Ta -3.28 1.29 1.17; Si 1.84 -1.33 -3.05; N 1.10 2.57 2.60; Si -0.51 2.53 -2.85; Ni 3.21 -1.81 -1.21; N -1.05 -2.70 2.61; N -1.86 2.25 2.64; N 2.98 0.21 2.58; N -2.93 -0.38 2.62; N 1.93 -2.42 2.58; Ni -0.88 3.80 -1.03; Ta -0.25 1.59 4.04; Ta -1.32 -1.05 4.05; Ta 1.64 -0.76 4.02; Si -3.12 -1.36 -2.99; Si -0.81 -3.16 -3.21; Ta -2.17 3.86 1.20; Ta -4.30 -1.35 1.12; Ni 3.53 0.21 -3.06; Si -0.02 -0.32 -4.70; Ta 4.60 -0.46 1.13; Si 2.31 -4.05 -1.07; Ta 3.55 -3.04 1.19; Ni -4.04 0.94 -2.89; Si 4.89 0.74 -1.13; Si -4.99 0.35 -0.92; Ta 2.72 1.88 4.03; Ni -4.26 2.86 -1.16; Ta 0.57 -3.39 4.01; Ta -3.21 1.29 4.06; Ni -1.68 -1.85 -4.78; Ni 0.85 -2.53 -4.77; N 0.04 -0.07 5.47; Si -2.51 1.59 -4.64; Si 2.54 1.46 -4.74; N -0.80 4.89 2.63; Ni 0.92 -4.61 -3.10; Ni 0.92 3.03 -4.66; N 0.87 -5.04 2.57; N -4.84 1.97 2.66; Si 5.52 -1.78 -0.94; Ni -3.01 5.05 -0.81; N 4.91 -2.12 2.63; Si -3.20 4.21 -2.85; Ta -4.28 -1.35 4.04; Ta -2.13 3.92 4.07; Si 4.31 -3.05 -2.98; Ni -1.63 3.73 -4.53; Ni 3.38 -1.86 -4.72; Ta 4.61 -0.46 4.02; N 1.11 2.56 5.47; Ni 4.63 -3.99 -0.89; N -1.04 -2.72 5.47; Ta 3.54 -3.10 4.04; N -2.92 -0.37 5.49; N -1.85 2.26 5.50; N 3.00 0.22 5.46; N 1.92 -2.42 5.47; Ta 2.53 -5.71 1.08; Ta -5.08 3.64 1.20; Ta -6.21 0.98 1.21; N -3.75 4.63 2.64; Ni 0.94 0.92 -6.40; Ni -1.61 0.27 -6.34; N 3.84 -4.75 2.60; Si 2.55 -4.05 -4.64; Si -0.72 2.46 -6.26; Si -5.05 -0.33 -4.48; Si 1.82 -1.27 -6.44; Ni -4.24 3.03 -4.48; Ni 3.33 -5.32 -2.81; Si -5.82 2.42 -2.78; Si 5.05 -0.33 -4.74; Ta -0.23 1.58 6.92; Ta -1.31 -1.05 6.92; Ta 1.64 -0.76 6.91; Ni -6.61 0.21 -2.78; Ta 6.52 -2.78 1.20; Si -0.77 -3.14 -6.46; Si -3.29 -1.24 -6.35; Ni 3.49 0.25 -6.46; Si -5.22 5.16 -0.98; N -0.78 4.90 5.50; Ta 2.47 -5.73 4.02; Si 6.70 -1.23 -2.96; Ta -6.17 0.99 4.08; Ta -5.08 3.63 4.08; N 0.85 -5.05 5.46; Ni -4.17 0.96 -6.18; N -4.81 1.97 5.52; Ta -4.05 6.36 1.18; N 4.88 -2.12 5.48; Ta 2.72 1.88 6.91; Ta 0.57 -3.40 6.91; Ta -3.19 1.29 6.96; Si -7.56 1.62 -0.96; Ta 5.53 -5.43 1.19; Si 4.58 -6.28 -1.08; Ni -6.85 3.73 -1.14; Ni 5.87 -2.53 -4.65; Ni 0.93 -4.64 -6.38; Si -0.06 -0.38 -8.05; Ni 5.88 -4.76 -2.89; N -3.74 4.61 5.53; Ta 0.85 4.22 6.91; Ta 6.50 -2.80 4.06; Ni 7.85 -1.97 -1.07; Ni -4.20 6.48 -2.68; N 3.80 -4.76 5.49; Si -3.31 4.34 -6.13; Ta -2.12 3.92 6.95; Si 7.03 -4.24 -0.97; Ta 4.60 -0.46 6.90; Si 4.34 -3.13 -6.37; N 0.04 -0.08 8.34; Ta 3.52 -3.10 6.94; N -6.67 4.31 2.67; N -7.79 1.69 2.67; Si -2.59 1.61 -7.88; N 7.87 -1.81 2.63; Ta -4.01 6.28 4.08; Ni 0.85 -2.55 -8.08; Ni -1.75 -1.87 -8.13; Si -5.15 5.23 -4.34; N 6.81 -4.46 2.66; Ni 0.80 3.06 -7.97; Si 2.50 1.51 -8.14; Ta 5.42 -5.44 4.07; Ta -8.01 3.32 1.21; N 1.15 2.57 8.32; Si -5.88 2.45 -6.08; N -1.06 -2.71 8.34; N -2.89 -0.36 8.34; N 2.99 0.21 8.32; N -1.83 2.25 8.37; Ni -1.73 3.77 -7.83; N 1.93 -2.43 8.35; Ni 3.46 -5.32 -6.26; Ni -6.84 3.70 -4.39; Si 4.97 -5.94 -4.54; Si -7.71 1.49 -4.36; Ni 3.45 -1.85 -8.10; Ni -6.73 0.27 -6.08; Ta -6.95 5.95 1.19; Ta 2.45 -5.73 6.92; Si 2.57 -4.04 -8.02; Ta -6.16 0.99 6.95; N -5.62 6.98 2.64; Si -5.15 -0.30 -7.81; Ta -5.08 3.63 6.98; Ni -6.83 5.82 -2.77; Si 6.89 -1.26 -6.28; Ni -4.31 3.08 -7.77; Ni -6.04 7.18 -0.82; N 5.71 -7.10 2.66; Si 5.14 -0.35 -8.09; Si 7.51 -4.07 -4.42; Ta -8.04 3.35 4.09; N -0.74 4.87 8.34; N -7.77 1.68 5.53; N -6.69 4.32 5.53; Ni 8.41 -1.86 -4.50; N 7.84 -1.82 5.49; Ni 0.79 0.91 -9.68; N 6.77 -4.46 5.51; Ni -1.77 0.34 -9.63; Ni -4.20 6.49 -6.05; Ni 6.01 -4.66 -6.21; Ta 9.45 -2.45 1.19; N -4.79 1.95 8.38; Ni -9.30 3.13 -1.00; N 4.86 -2.11 8.33; Ta 6.49 -2.80 6.92; Ta -0.17 1.59 9.78; Si -8.51 4.29 -2.75; Ta 1.64 -0.81 9.77; Ta -1.33 -1.05 9.80; Si 1.84 -1.23 -9.75; Si -0.85 2.54 -9.65; Ta -6.95 5.99 4.08; Ta -4.00 6.27 6.98; N 5.93 0.52 8.32; Si 9.38 -3.07 -2.83; N -3.73 4.59 8.42; Ni 6.01 -2.54 -7.96; Si -3.48 -1.16 -9.63; Si -0.72 -3.14 -9.83; N 3.79 -4.75 8.38; Ta 5.41 -5.44 6.96; Ta 2.74 1.83 9.83; Ta 0.50 -3.38 9.81; Ni -4.24 1.09 -9.43; Ta -3.13 1.32 9.89; Ni 3.55 0.28 -9.84; N -5.61 6.96 5.52; Ta 9.46 -2.51 4.07; N 5.69 -7.10 5.52; Ta 0.88 4.24 9.74; Si -5.20 5.25 -7.72; Ni -6.77 5.81 -6.02; Ta 4.58 -0.47 9.75; Ta -2.10 3.94 9.84; Ni -9.42 2.99 -4.43; Ni 1.02 -4.69 -9.72; Si -3.35 4.35 -9.42; Ta 3.52 -3.10 9.87; Ni -6.86 3.73 -7.70; Si -7.69 1.55 -7.71; Si 5.07 -5.97 -7.85; Si 4.50 -3.19 -9.67; Ta -8.04 3.34 6.98; Si -0.34 -0.44 -11.30; Si 6.87 -6.84 -6.06; Si -5.97 2.58 -9.48; Ta -6.96 5.98 6.97; Ni -6.75 0.33 -9.36; Ni 3.58 -5.32 -9.61; N -6.68 4.31 8.40; Ta 2.40 -5.72 9.78; Ni -2.04 -1.88 -11.25; N -7.80 1.68 8.42; N 7.85 -1.81 8.35; Ta -6.18 0.93 9.80; N 6.76 -4.46 8.37; Si 9.42 -3.16 -6.10; Si 7.66 -4.10 -7.78; Ni 0.94 -2.47 -11.37; Ta -5.12 3.55 9.87; Si 2.22 1.51 -11.39; Ni 8.51 -1.89 -7.82; Si -2.71 1.75 -11.27; Ni 0.55 3.35 -11.33; Ni 3.58 -1.87 -11.28; Ta 9.45 -2.51 6.96; Ta 6.44 -2.74 9.75; Ni -1.86 3.98 -11.17; Ni -4.17 6.50 -9.32; Ni 6.13 -4.74 -9.38; Si 7.23 -1.49 -9.78; N -5.62 6.97 8.39; Si -5.25 0.09 -11.11; Si 2.63 -4.03 -11.34; Ta -4.06 6.28 9.89; Ni -4.42 3.28 -11.11; Ta 5.42 -5.43 9.89; Si 5.33 -0.42 -11.37; Ni 5.93 -8.13 -7.72; Ni 6.15 -2.80 -11.28; Ta -8.12 3.39 9.89; N -9.66 4.04 8.40; Ta -6.97 5.98 9.83; Si -5.20 5.54 -11.21; Si 6.89 -6.99 -9.45; Ni -6.93 3.80 -11.15; Si 9.50 -3.16 -9.40; Si -7.90 0.82 -11.23; Ta 9.39 -2.49 9.83; Si 4.54 -6.57 -11.29; Ni 8.60 -5.34 -9.45; Si 7.22 -5.22 -11.32; Ni 8.64 -3.16 -11.45; Ni 6.04 -8.36 -11.15"}, "run_times": ["relaxations with the learned potential PET-MAD, which propose the guest's sites, 3 runs (96 to 277 atoms): 322 to 795 s each on 16 vCPUs (AMD EPYC).", "r²SCAN relaxation, 13 runs (96 to 97 atoms): 143 to 383 s each on 8 vCPUs (AMD EPYC).", "r²SCAN single point, with a search for lower electronic states, in the DFT code, 3 runs (96 to 97 atoms): 535 to 592 s each on 8 vCPUs (AMD EPYC).", "PBEsol stresses of the perfect crystal, for its lattice, in the DFT code (8 atoms): 54 s on 16 vCPUs (AMD EPYC).", "PBEsol single point, with a search for lower electronic states, in the DFT code, 2 runs (96 to 97 atoms): 298 to 319 s each on 8 vCPUs (AMD EPYC).", "RPBE stresses of the perfect crystal, for its lattice, in the DFT code (8 atoms): 49 s on 16 vCPUs (AMD EPYC).", "RPBE single point, with a search for lower electronic states, in the DFT code, 2 runs (96 to 97 atoms): 357 to 375 s each on 8 vCPUs (AMD EPYC).", "r²SCAN relaxation, 7 runs (277 to 278 atoms): 626 to 1,303 s each on 16 vCPUs (AMD EPYC, Intel Xeon).", "r²SCAN relaxation, 10 runs (277 to 278 atoms): 25 to 56 s each on one H200.", "r²SCAN single point, with a search for lower electronic states, in the DFT code, 11 runs (277 to 278 atoms): 92 to 692 s each on one H200.", "PBEsol single point, with a search for lower electronic states, in the DFT code, 2 runs (277 to 278 atoms): 44 to 45 s each on one H200.", "RPBE single point, with a search for lower electronic states, in the DFT code, 2 runs (277 to 278 atoms): 47 to 51 s each on one H200.", "PBEsol single point, with a search for lower electronic states, in the DFT code, 3 runs (277 to 278 atoms): 80 to 91 s each on one H100.", "RPBE single point, with a search for lower electronic states, in the DFT code, 3 runs (277 to 278 atoms): 100 to 113 s each on one H100."]}